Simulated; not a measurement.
{"formula": "Er3BeCrS7", "space_group": "P6_3", "property": "orbital make-up of the electronic states", "method": {"name": "r²SCAN, with Löwdin's projections of the states", "program": "our DFT code", "known_error": "In our tests on 61 crystals, our DFT code and VASP agreed within 0.05 eV on a centre and 1 point on a share nine times in ten, but another choice of orbitals often changes a share by 10 to 60% of itself, and typically moves a centre by 0.1 eV, or by 0.3 for an early metal's d and 0.7 for a metal's p."}, "notes": ["Our DFT code projects the states on free atoms' orbitals, made orthogonal by Löwdin's method, and our own script averages over energy, so counts and shares are approximate.", "A shell's centre is the mean energy of the middle 80% of its filled states, over all its element's atoms, and its marks are the means around their 10% and 90% points. Its count includes its share of the bonds, so a formally empty shell has one too.", "Energies are from the valence-band top, and states are counted down to −17 eV. A shell may have gaps between its marks, so its centre is a mean and needn't be a level. Weight in a distant band can pull a mark far out, and the centre too.", "The shares of the highest filled and the lowest empty state are means over any states that are degenerate with them. Those within 0.3 eV can differ, since a flatter band nearby can outweigh that state.", "The rest of the states lies in shells that aren't named, such as most elements' outer s, or in no orbital, as between the atoms. Most metals' empty p shells aren't projected on, so their neighbours' counts and shares take in part of that weight.", "The d shell of Er is wide enough to take in part of the neighbours' states, so its weight in the filled states can be too high.", "The remaining notes are on the crystal's structure and ground state.", "Er is calculated as trivalent, with its 4f electrons held in the core, so their moment and levels are left out. Its PAW file is pslibrary's, regenerated with an added f projector that was set by agreement with VASP.", "r²SCAN can choose the wrong magnetic order, or give one to a crystal that really has none."], "caution": "The crystal's structure or ground state is in some doubt; see the notes after the results.", "structure": {"cell": {"a": 9.484, "c": 5.999}, "sites": [["Er", "6c", 0.1549, 0.3958, 0], ["Be", "2b", "1/3", "2/3", 0.4129], ["Cr", "2a", 0, 0, 0.3344], ["S", "2b", "1/3", "2/3", 0.764], ["S", "6c", 0.099, 0.2291, 0.5907], ["S", "6c", 0.0999, 0.5791, 0.2767]], "relaxed_in": "r²SCAN", "starting_structure": "a calculated one from the Materials Project"}, "values": {"filled_shells": {"Er 5d": {"electrons_per_atom": 1.8, "centre_eV": null, "lower_mark_eV": null, "upper_mark_eV": -1.0}, "Cr 3d": {"electrons_per_atom": 4.8, "centre_eV": -2.45, "lower_mark_eV": -5.7, "upper_mark_eV": -0.8}, "S 3p": {"electrons_per_atom": 4.7, "centre_eV": -2.46, "lower_mark_eV": -4.5, "upper_mark_eV": -0.7}}, "shares_within_0.3_eV_of_the_valence_band_top_percent": {"S 3p": 89, "Er 5d": 5, "Cr 3d": 3, "the rest": 4}, "shares_within_0.3_eV_of_the_conduction_band_bottom_percent": {"Cr 3d": 57, "S 3p": 25, "Er 5d": 12, "the rest": 6}, "shares_of_the_highest_filled_state_percent": {"S 3p": 91, "Er 5d": 6, "the rest": 3}, "shares_of_the_lowest_empty_state_percent": {"Cr 3d": 60, "S 3p": 22, "Er 5d": 13, "the rest": 6}}, "ground_state": {"method": "r²SCAN", "program": "our DFT code", "energy_above_hull_meV_per_atom": 55, "magnetic_order_without_4f_moments": "antiferromagnetic"}, "notes_on_the_results": {"notes": ["Part of Er 5d lies far down, among the s bands, which pull its lower mark down to −12.1 eV, and can pull its centre too, which comes out at −3.79 eV, so neither is given as a value.", "The remaining notes are on the crystal's structure and ground state.", "Without a U, the gap in r²SCAN of a compound with moments on an open d shell can be several times too narrow."]}, "run_times": {"this_property": ["Our DFT code, r²SCAN single point with density of states (24 atoms, 45 k-points, 490-point k-mesh for the density of states, spin-polarised): 3.1 min on 16 vCPUs (AMD EPYC)."]}}